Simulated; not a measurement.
{"formula": "La4Ge5Si2", "space_group": "P2/m", "property": "band gap", "method": {"name": "HSE06, without phonons or spin–orbit coupling", "program": "dft", "known_error": "In our tests HSE06 closed several narrow gaps, of up to 0.3 eV, and an optical one of 0.75 eV. A zero can also be false where the real crystal has a lower symmetry."}, "values": {"band_gap_eV": 0.0}, "structure": {"cell": {"a": 7.125, "b": 4.519, "c": 8.154, "beta": 90.17}, "sites": [["La", "2m", 0.2488, 0, 0.6217], ["La", "2m", 0.2674, 0, 0.1309], ["Ge", "1b", 0, 0.5, 0], ["Ge", "2n", 0.0668, 0.5, 0.3498], ["Ge", "2n", 0.3862, 0.5, 0.8754], ["Si", "2n", 0.4121, 0.5, 0.3767]], "relaxed_in": "r²SCAN", "starting_structure": "a calculated one from the Alexandria database"}, "ground_state": {"method": "r²SCAN", "program": "dft", "energy_above_hull_meV_per_atom": 24, "band_gap_eV": 0.0, "magnetic_order": "none"}, "run_times": {"this_property": ["HSE06 single point with band energies (11 atoms, 72 k-points, bands at 8 k-points): 7.5 min on 16 vCPUs (AMD EPYC)."]}}